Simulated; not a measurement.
{"formula": "C7H4Ag2O6S", "space_group": "P-1", "property": "Bader charges", "method": {"name": "r²SCAN+rVV10, with Bader's analysis of the density", "program": "our DFT code", "known_error": "In our tests on over 100 crystals, our DFT code's and VASP's mean charges of an element differed by 0.01 e in the median, and by about 0.3 e at most, in perchlorates, where our DFT code's match a calculation with all the electrons."}, "notes": ["Sites are numbered by element in the order of the structure's list, and are given only where an element's atoms differ by 0.05 e or more.", "A Bader charge is not an oxidation state: in a salt it's usually smaller, and in an alloy it also counts how the atoms share the space.", "Our own script averages the atoms' charges, and gives any maximum of the density on a bond between two like atoms of a non-metal or metalloid to those atoms.", "The remaining notes are on the crystal's structure and ground state.", "r²SCAN+rVV10 puts Cu's and Ag's filled d levels too high, so such a compound's gap is typically 0.6 to 1.1 eV too narrow, and can close."], "values": {"mean_charges_e": {"Ag": 0.72, "H": 0.23, "C": 0.3, "O": -1.3, "S": 3.38}, "charges_of_unlike_sites_e": {"Ag1": 0.74, "Ag2": 0.69, "H1": 0.07, "H2": 0.66, "H3": 0.08, "H4": 0.1, "C1": 0.58, "C2": -0.02, "C3": 0.01, "C4": 0.01, "C5": -0.18, "C6": 1.69, "C7": 0.01, "O1": -1.22, "O2": -1.22, "O3": -1.38, "O4": -1.38, "O5": -1.21, "O6": -1.41}, "mean_basin_volumes_Å3": {"Ag": 18.6, "H": 4.7, "C": 9.6, "O": 14.7, "S": 5.2}}, "structure": {"cell": {"a": 6.888, "b": 7.39, "c": 9.668, "alpha": 70.23, "beta": 83.82, "gamma": 70.01}, "sites": [["Ag", "2i", 0.0412, 0.2449, 0.4403], ["Ag", "2i", 0.4176, 0.917, 0.426], ["H", "2i", 0.1409, 0.127, 0.2115], ["H", "2i", 0.2598, 0.3778, 0.7226], ["H", "2i", 0.3065, 0.2347, 0.9733], ["H", "2i", 0.4312, 0.7063, 0.0093], ["C", "2i", 0.0315, 0.328, 0.8467], ["C", "2i", 0.049, 0.1919, 0.1111], ["C", "2i", 0.1437, 0.2518, 0.9776], ["C", "2i", 0.1585, 0.7958, 0.8822], ["C", "2i", 0.1787, 0.6536, 0.1468], ["C", "2i", 0.2609, 0.8776, 0.743], ["C", "2i", 0.2707, 0.7165, 0.0128], ["O", "2i", 0.1167, 0.3821, 0.7135], ["O", "2i", 0.1844, 0.8995, 0.6212], ["O", "2i", 0.2244, 0.7381, 0.3768], ["O", "2i", 0.3068, 0.3808, 0.4054], ["O", "2i", 0.4169, 0.9234, 0.7541], ["O", "2i", 0.4674, 0.4338, 0.7371], ["S", "2i", 0.3218, 0.5775, 0.3091]], "relaxed_in": "r²SCAN+rVV10", "starting_structure": "a measured one from the Crystallography Open Database"}, "ground_state": {"method": "r²SCAN+rVV10", "program": "our DFT code", "energy_above_hull_meV_per_atom": 236, "magnetic_order": "none"}, "run_times": {"this_property": ["Our DFT code, r²SCAN+rVV10 single point with Bader charges (40 atoms, 100 k-points): 38 s on 16 vCPUs (AMD EPYC)."]}}